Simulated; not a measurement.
{"series": "The ions of NiCp₂₋ₙ(OH)ₙ, in the gas", "what_changes": "the number of Cp ligands that OH replaces, n", "about": "These values are gathered from the members' own records, and the series may have further members that aren't given here. A pair of members is compared in the methods that have both. The methods disagree on it if two put it in opposite orders, each by more than any stated margin, and it's otherwise too close to tell if one is within that margin. Signs are counted likewise. A percentage is null where the mean size is within the margin. Agreement between methods doesn't show that they're right.", "quantities": [{"quantity": "the vertical ionisation energy, in eV", "methods_and_checks": ["Single points in PySCF, in a triple-zeta basis with diffuse functions (quadruple zeta for CCSD(T)), on ωB97X-D3(BJ) structures, with a shared spin–orbit shift and, unless the value is vertical, zero-point energy. A member may never have been made. The check that follows covers only the members that are marked as within it. On 24 measured vertical ionisation energies of transition metals' compounds (d⁰ and d¹⁰ halides and oxides, metallocenes and two carbonyls), ωB97M-V is off by a mean of 0.22 eV (2.3%), which passes the limit of 5% that was set beforehand, as do its trends."], "members": [{"member": "NiCp2", "note": "It's within the check. ωB97M-V's vertical ionisation energy is 0.42 eV (6%) above the measured value that our check had for this molecule. Either may be at fault. In the reference determinant of B2GP-PLYP-D3(BJ), NiCp2⁺ at the neutral's structure is a mixture of spins (⟨S²⟩ is 1.41, against 0.75 for a pure doublet), which makes B2GP-PLYP-D3(BJ) less sure.", "ωB97M-V": 6.92, "PBE0-D3(BJ)": 6.77, "r²SCAN-D4": 6.45, "B2GP-PLYP-D3(BJ)": 6.96}, {"member": "NiCp(OH)", "note": "In ωB97M-V, NiCp(OH)⁺ at the neutral's structure is a mixture of spins (⟨S²⟩ is 1.20, against 0.75 for a pure doublet), and no energy is corrected for that.", "ωB97M-V": 8.45, "PBE0-D3(BJ)": 8.34, "r²SCAN-D4": 7.97, "B2GP-PLYP-D3(BJ)": 8.64, "CCSD(T)": 8.36}, {"member": "Ni(OH)2", "note": "In B2GP-PLYP-D3(BJ), Ni(OH)2⁺ at the neutral's structure slid away from the electronic state that it started in.", "ωB97M-V": 10.58, "PBE0-D3(BJ)": 10.25, "r²SCAN-D4": 9.98, "B2GP-PLYP-D3(BJ)": 10.9, "CCSD(T)": 10.71}], "agreement": {"margin": 0.05, "all methods": {"on_each_member's_sign": {"agree": 3, "disagree": 0}, "on_each_pair's_order": {"agree": 3, "disagree": 0}}, "PBE0-D3(BJ) against ωB97M-V": {"on_each_member's_sign": {"agree": 3, "disagree": 0}, "on_each_pair's_order": {"agree": 3, "disagree": 0}, "mean_difference": -0.197, "mean_absolute_difference_as_percent_of_the_mean_size": 2.3, "mean_absolute_difference_in_changes_between_members_as_percent_of_their_mean_size": 6.0}, "r²SCAN-D4 against ωB97M-V": {"on_each_member's_sign": {"agree": 3, "disagree": 0}, "on_each_pair's_order": {"agree": 3, "disagree": 0}, "mean_difference": -0.517, "mean_absolute_difference_as_percent_of_the_mean_size": 6.0, "mean_absolute_difference_in_changes_between_members_as_percent_of_their_mean_size": 3.6}, "B2GP-PLYP-D3(BJ) against ωB97M-V": {"on_each_member's_sign": {"agree": 3, "disagree": 0}, "on_each_pair's_order": {"agree": 3, "disagree": 0}, "mean_difference": 0.183, "mean_absolute_difference_as_percent_of_the_mean_size": 2.1, "mean_absolute_difference_in_changes_between_members_as_percent_of_their_mean_size": 7.7}, "CCSD(T) against ωB97M-V": {"on_each_member's_sign": {"agree": 2, "disagree": 0}, "on_each_pair's_order": {"agree": 1, "disagree": 0}, "mean_difference": 0.02, "mean_absolute_difference_as_percent_of_the_mean_size": 1.2, "mean_absolute_difference_in_changes_between_members_as_percent_of_their_mean_size": 10.3}}}, {"quantity": "the adiabatic ionisation energy, in eV", "methods_and_checks": ["Single points in PySCF, in a triple-zeta basis with diffuse functions (quadruple zeta for CCSD(T)), on ωB97X-D3(BJ) structures, with a shared spin–orbit shift and, unless the value is vertical, zero-point energy. A member may never have been made. Each ion has the lowest form that any start reached. Other isomers weren't searched for, and may lie lower. The check that follows covers only the members that are marked as within it. On 23 measured adiabatic ionisation energies of transition metals' compounds (small oxides, carbonyls, Cp compounds and three monofluorides), ωB97M-V is off by a mean of 0.22 eV (2.9%), which passes the limit of 5% that was set beforehand, as do its trends."], "members": [{"member": "NiCp2", "note": "It's within the check. ωB97M-V's adiabatic ionisation energy is 0.36 eV (6%) above the measured value that our check had for this molecule. Either may be at fault. In the reference determinant of B2GP-PLYP-D3(BJ), NiCp2⁺ is a mixture of spins (⟨S²⟩ is 1.25, against 0.75 for a pure doublet), which makes B2GP-PLYP-D3(BJ) less sure. Its own record has more doubts.", "ωB97M-V": 6.59, "PBE0-D3(BJ)": 6.47, "r²SCAN-D4": 6.15, "B2GP-PLYP-D3(BJ)": 6.5}, {"member": "NiCp(OH)", "note": "In ωB97M-V, NiCp(OH)⁺ is a mixture of spins (⟨S²⟩ is 0.93, against 0.75 for a pure doublet), and no energy is corrected for that.", "ωB97M-V": 8.2, "PBE0-D3(BJ)": 8.09, "r²SCAN-D4": 7.7, "B2GP-PLYP-D3(BJ)": 8.4, "CCSD(T)": 8.03}, {"member": "Ni(OH)2", "ωB97M-V": 10.25, "PBE0-D3(BJ)": 9.98, "r²SCAN-D4": 9.71, "B2GP-PLYP-D3(BJ)": 10.73, "CCSD(T)": 10.38}], "agreement": {"margin": 0.05, "all methods": {"on_each_member's_sign": {"agree": 3, "disagree": 0}, "on_each_pair's_order": {"agree": 3, "disagree": 0}}, "PBE0-D3(BJ) against ωB97M-V": {"on_each_member's_sign": {"agree": 3, "disagree": 0}, "on_each_pair's_order": {"agree": 3, "disagree": 0}, "mean_difference": -0.167, "mean_absolute_difference_as_percent_of_the_mean_size": 2.0, "mean_absolute_difference_in_changes_between_members_as_percent_of_their_mean_size": 4.4}, "r²SCAN-D4 against ωB97M-V": {"on_each_member's_sign": {"agree": 3, "disagree": 0}, "on_each_pair's_order": {"agree": 3, "disagree": 0}, "mean_difference": -0.493, "mean_absolute_difference_as_percent_of_the_mean_size": 5.9, "mean_absolute_difference_in_changes_between_members_as_percent_of_their_mean_size": 2.7}, "B2GP-PLYP-D3(BJ) against ωB97M-V": {"on_each_member's_sign": {"agree": 3, "disagree": 0}, "on_each_pair's_order": {"agree": 3, "disagree": 0}, "mean_difference": 0.197, "mean_absolute_difference_as_percent_of_the_mean_size": 3.1, "mean_absolute_difference_in_changes_between_members_as_percent_of_their_mean_size": 15.6}, "CCSD(T) against ωB97M-V": {"on_each_member's_sign": {"agree": 2, "disagree": 0}, "on_each_pair's_order": {"agree": 1, "disagree": 0}, "mean_difference": -0.02, "mean_absolute_difference_as_percent_of_the_mean_size": 1.6, "mean_absolute_difference_in_changes_between_members_as_percent_of_their_mean_size": 14.6}}}, {"quantity": "the adiabatic electron affinity, in eV", "methods_and_checks": ["Single points in PySCF, in a triple-zeta basis with diffuse functions (quadruple zeta for CCSD(T)), on ωB97X-D3(BJ) structures, with a shared spin–orbit shift and, unless the value is vertical, zero-point energy. A member may never have been made. Each ion has the lowest form that any start reached. Other isomers weren't searched for, and may lie lower. The check that follows covers only the members that are marked as within it. On 36 measured adiabatic electron affinities of transition metals' compounds (mostly oxides and carbonyls, with only two halides), ωB97M-V is off by a mean of 0.20 eV (9.8%), which passes the limit of 12% that was set beforehand, as do its trends."], "members": [{"member": "NiCp2", "note": "NiCp2⁻ has 2 stretched or broken Ni–C bonds (2.83, 2.84 Å). So this value isn't comparable with an intact ion's.", "ωB97M-V": 0.64, "PBE0-D3(BJ)": 0.58, "r²SCAN-D4": 0.46, "B2GP-PLYP-D3(BJ)": 1.23}, {"member": "NiCp(OH)", "note": "The double hybrid lies 0.64 eV outside the other functionals' range for this value. Either side may be wrong, as where one determinant describes a species badly.", "ωB97M-V": 1.06, "PBE0-D3(BJ)": 0.97, "r²SCAN-D4": 0.91, "B2GP-PLYP-D3(BJ)": 1.7, "CCSD(T)": 1.08}, {"member": "Ni(OH)2", "note": "In the reference determinant of B2GP-PLYP-D3(BJ), Ni(OH)2⁻ is a mixture of spins (⟨S²⟩ is 1.22, against 0.75 for a pure doublet), which makes B2GP-PLYP-D3(BJ) less sure.", "ωB97M-V": 1.62, "PBE0-D3(BJ)": 1.53, "r²SCAN-D4": 1.54, "B2GP-PLYP-D3(BJ)": 1.58, "CCSD(T)": 1.76}], "agreement": {"margin": 0.05, "all methods": {"on_each_member's_sign": {"agree": 3, "disagree": 0}, "on_each_pair's_order": {"agree": 2, "disagree": 1}}, "PBE0-D3(BJ) against ωB97M-V": {"on_each_member's_sign": {"agree": 3, "disagree": 0}, "on_each_pair's_order": {"agree": 3, "disagree": 0}, "mean_difference": -0.08, "mean_absolute_difference_as_percent_of_the_mean_size": 7.2, "mean_absolute_difference_in_changes_between_members_as_percent_of_their_mean_size": 3.1}, "r²SCAN-D4 against ωB97M-V": {"on_each_member's_sign": {"agree": 3, "disagree": 0}, "on_each_pair's_order": {"agree": 3, "disagree": 0}, "mean_difference": -0.137, "mean_absolute_difference_as_percent_of_the_mean_size": 12.3, "mean_absolute_difference_in_changes_between_members_as_percent_of_their_mean_size": 10.2}, "B2GP-PLYP-D3(BJ) against ωB97M-V": {"on_each_member's_sign": {"agree": 3, "disagree": 0}, "on_each_pair's_order": {"agree": 2, "disagree": 1}, "mean_difference": 0.397, "mean_absolute_difference_as_percent_of_the_mean_size": 38.3, "mean_absolute_difference_in_changes_between_members_as_percent_of_their_mean_size": 69.4}, "CCSD(T) against ωB97M-V": {"on_each_member's_sign": {"agree": 2, "disagree": 0}, "on_each_pair's_order": {"agree": 1, "disagree": 0}, "mean_difference": 0.08, "mean_absolute_difference_as_percent_of_the_mean_size": 6.0, "mean_absolute_difference_in_changes_between_members_as_percent_of_their_mean_size": 21.4}}}, {"quantity": "the peak of the total cross section for ionisation by electrons, in Å²", "methods_and_checks": ["The binary-encounter-Bethe (BEB) model, on PySCF's Hartree–Fock orbitals with its threshold moved to DFT's ionisation energy, or on G₀W₀'s levels from ωB97X-D3(BJ). Both have core potentials beyond Ne. On 1 measured peak cross section of a transition metal's compound, BEB on Hartree–Fock's levels is off by 0.30 Å² (2.0%), but that is too few to judge."], "members": [{"member": "NiCp2", "BEB on Hartree–Fock's levels": 24.1, "BEB on G₀W₀'s levels": 28.0}, {"member": "NiCp(OH)", "BEB on Hartree–Fock's levels": 14.4, "BEB on G₀W₀'s levels": 16.9}, {"member": "Ni(OH)2", "BEB on Hartree–Fock's levels": 6.48, "BEB on G₀W₀'s levels": 7.74}], "agreement": {"BEB on G₀W₀'s levels against BEB on Hartree–Fock's levels": {"on_each_member's_sign": {"agree": 3, "disagree": 0}, "on_each_pair's_order": {"agree": 3, "disagree": 0}, "mean_difference": 2.55, "mean_absolute_difference_as_percent_of_the_mean_size": 17.0, "mean_absolute_difference_in_changes_between_members_as_percent_of_their_mean_size": 15.0}}}, {"quantity": "the mean static electronic polarisability, in Å³", "methods_and_checks": ["ωB97M-V without its VV10 term, in PySCF, with all electrons in x2c-TZVPPall and diffuse functions. The polarisability is the electronic part alone, from the dipole in small static fields. The check that follows covers only the members that are marked as within it. On 16 measured polarisabilities (of hydrides, halides, three metallocenes and OsO4), ωB97M-V is off by a mean of 0.31 Å³ (3.6%), which passes the limit of 6% that was set beforehand, as do its trends."], "members": [{"member": "NiCp2", "ωB97M-V": 19.1}, {"member": "NiCp(OH)", "ωB97M-V": 12.1}, {"member": "Ni(OH)2", "ωB97M-V": 5.28}]}]}